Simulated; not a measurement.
{"material": "amorphous Sc₀.₉Zr₀.₁O₁.₅₅ on 4H-SiC", "family": "amorphous insulators on GaN and silicon carbide", "design": {"channel": "4H-SiC", "host": "Sc", "guest": "Zr", "share": 0.1, "nitrogen": 0}, "what": "one periodic stack of amorphous Sc₀.₉Zr₀.₁O₁.₅₅ and 4H-SiC(0001), with two interfaces", "formula": "Sc36Zr4C120H24O74Si120", "method": "Quenched from the melt with the learned potential PET-MAD, and partly relaxed in r²SCAN with the channel's inner planes held. The barriers use this stack's line-up, HSE06 edges for the channel, and dielectric-dependent PBE0 edges for the vibrating glass. The channel is two mirrored halves, whose backs are capped with hydrogen and face each other across a gap.", "check_against_measurements": {"summary": "Barriers for holes were compared with 18 photoemission values from three groups, mostly of simple oxides on GaN. A change of insulator within one group's values was 0.63 eV off, against 1.03 eV for predicting no change, but among the metal oxides alone it was hardly better than predicting no change. Barriers for electrons failed the same check (1.6 eV off, no better than no change), and oxynitrides, the interface's own dipole and the other properties are unchecked.", "properties": {"barrier for holes": {"bar": "missed, with an error in a change of 0.63 eV, where 0.5 was allowed and predicting no change gives 1.03", "least_change_taken_as_resolved": "0.65 eV"}}, "failed": {"barrier for electrons": "an error in a change of 1.63 eV, against a bar of 0.50 and 1.60 for predicting no change"}}, "known_limit": "Against 12 measured cases on GaN and SiC, ten of this method's conduction edges were within about 0.8 eV, as often high as low. MgO's was about 3 eV too low, and that of an oxide of Al and Ti 1.5 eV too high. So a change in the barrier for electrons between insulators was no better than predicting none.", "caveats": ["By our own rule, a cell is partly crystallised if its cations' strongest Bragg peak is over half a perfect crystal's. Glassy ones have 0.15 to 0.4 of it, and some lie between.", "The hybrid's gaps of these glasses can miss those of real films by about 2 eV either way. Silica's is 9.9 eV against a measured 8.9 (Afanas'ev and Stesmans, 2000), and MgO's barriers on GaN are 2.3 eV for holes and 0.1 for electrons, against a measured 1.2 and 2.8 (Supardan and colleagues, 2019)."], "quench_ps": 13.8, "partly_crystallised": false, "strongest_bragg_peak_of_the_cations": 0.285, "barriers_ev": {"electrons": 0.842, "holes": 1.844}, "r2scan_gap_at_one_k_point_ev": 2.838, "largest_force_left_ev_angstrom": 0.066, "structure_from_learned_potential": {"lattice_angstrom": [[9.228, 5.328, 0.0], [-9.228, 5.328, 0.0], [0.0, 0.0, 43.72]], "sites_fractional": [["Si", 0.0008, 0.4968, 0.6285], ["Si", 0.1691, 0.834, 0.6269], ["Si", 0.0041, 0.0017, 0.6265], ["Si", 0.1719, 0.3366, 0.6277], ["Si", 0.3362, 0.6676, 0.6275], ["Si", 0.3354, 0.1677, 0.6255], ["Si", 0.5073, 0.503, 0.6274], ["Si", 0.6696, 0.8357, 0.6276], ["Si", 0.5014, 0.0041, 0.627], ["Si", 0.67, 0.335, 0.626], ["Si", 0.8368, 0.6695, 0.6258], ["Si", 0.8364, 0.1687, 0.6259], ["C", 0.1677, 0.6654, 0.6137], ["C", 0.334, 0.0001, 0.6119], ["C", 0.1687, 0.1688, 0.6125], ["C", 0.3387, 0.5026, 0.6132], ["C", 0.5019, 0.8356, 0.6134], ["C", 0.5033, 0.3351, 0.6123], ["C", 0.6701, 0.6699, 0.6122], ["C", 0.8363, 0.0008, 0.6127], ["C", 0.6689, 0.1682, 0.6122], ["C", 0.8369, 0.5014, 0.6128], ["C", 0.0037, 0.8355, 0.6123], ["C", 0.0042, 0.3346, 0.6125], ["Si", 0.1666, 0.6661, 0.5698], ["Si", 0.3332, 0.9997, 0.569], ["Si", 0.1666, 0.1671, 0.5692], ["Si", 0.3343, 0.5005, 0.5696], ["Si", 0.5001, 0.8335, 0.5697], ["Si", 0.5006, 0.3339, 0.5691], ["Si", 0.6669, 0.6673, 0.5692], ["Si", 0.8337, 0.9999, 0.5693], ["Si", 0.6668, 0.1668, 0.5691], ["Si", 0.8341, 0.5001, 0.5693], ["Si", 0.0007, 0.8339, 0.5691], ["Si", 0.0009, 0.3338, 0.5694], ["C", 0.1667, 0.5, 0.5549], ["C", 0.3333, 0.8333, 0.5549], ["C", 0.1667, 1.0, 0.5549], ["C", 0.3333, 0.3333, 0.5549], ["C", 0.5, 0.6667, 0.5549], ["C", 0.5, 0.1667, 0.5549], ["C", 0.6667, 0.5, 0.5549], ["C", 0.8333, 0.8333, 0.5549], ["C", 0.6667, 1.0, 0.5549], ["C", 0.8333, 0.3333, 0.5549], ["C", 0.0, 0.6667, 0.5549], ["C", 0.0, 0.1667, 0.5549], ["Si", 0.1667, 0.5, 0.5116], ["Si", 0.3333, 0.8333, 0.5116], ["Si", 0.1667, 1.0, 0.5116], ["Si", 0.3333, 0.3333, 0.5116], ["Si", 0.5, 0.6667, 0.5116], ["Si", 0.5, 0.1667, 0.5116], ["Si", 0.6667, 0.5, 0.5116], ["Si", 0.8333, 0.8333, 0.5116], ["Si", 0.6667, 1.0, 0.5116], ["Si", 0.8333, 0.3333, 0.5116], ["Si", 0.0, 0.6667, 0.5116], ["Si", 0.0, 0.1667, 0.5116], ["C", 0.1667, 0.6667, 0.4972], ["C", 0.3333, 0.0, 0.4972], ["C", 0.1667, 0.1667, 0.4972], ["C", 0.3333, 0.5, 0.4972], ["C", 0.5, 0.8333, 0.4972], ["C", 0.5, 0.3333, 0.4972], ["C", 0.6667, 0.6667, 0.4972], ["C", 0.8333, 0.0, 0.4972], ["C", 0.6667, 0.1667, 0.4972], ["C", 0.8333, 0.5, 0.4972], ["C", 0.0, 0.8333, 0.4972], ["C", 0.0, 0.3333, 0.4972], ["Si", 0.1667, 0.6667, 0.454], ["Si", 0.3333, 0.0, 0.454], ["Si", 0.1667, 0.1667, 0.454], ["Si", 0.3333, 0.5, 0.454], ["Si", 0.5, 0.8333, 0.454], ["Si", 0.5, 0.3333, 0.454], ["Si", 0.6667, 0.6667, 0.454], ["Si", 0.8333, 0.0, 0.454], ["Si", 0.6667, 0.1667, 0.454], ["Si", 0.8333, 0.5, 0.454], ["Si", 0.0, 0.8333, 0.454], ["Si", 0.0, 0.3333, 0.454], ["C", 1.0, 0.5, 0.4398], ["C", 0.1667, 0.8333, 0.4398], ["C", 0.0, 0.0, 0.4398], ["C", 0.1667, 0.3333, 0.4398], ["C", 0.3333, 0.6667, 0.4398], ["C", 0.3333, 0.1667, 0.4398], ["C", 0.5, 0.5, 0.4398], ["C", 0.6667, 0.8333, 0.4398], ["C", 0.5, 1.0, 0.4398], ["C", 0.6667, 0.3333, 0.4398], ["C", 0.8333, 0.6667, 0.4398], ["C", 0.8333, 0.1667, 0.4398], ["Si", 1.0, 0.5, 0.3965], ["Si", 0.1667, 0.8333, 0.3965], ["Si", 0.0, 0.0, 0.3965], ["Si", 0.1667, 0.3333, 0.3965], ["Si", 0.3333, 0.6667, 0.3965], ["Si", 0.3333, 0.1667, 0.3965], ["Si", 0.5, 0.5, 0.3965], ["Si", 0.6667, 0.8333, 0.3965], ["Si", 0.5, 1.0, 0.3965], ["Si", 0.6667, 0.3333, 0.3965], ["Si", 0.8333, 0.6667, 0.3965], ["Si", 0.8333, 0.1667, 0.3965], ["C", 0.1667, 0.6667, 0.382], ["C", 0.3333, 0.0, 0.382], ["C", 0.1667, 0.1667, 0.382], ["C", 0.3333, 0.5, 0.382], ["C", 0.5, 0.8333, 0.382], ["C", 0.5, 0.3333, 0.382], ["C", 0.6667, 0.6667, 0.382], ["C", 0.8333, 0.0, 0.382], ["C", 0.6667, 0.1667, 0.382], ["C", 0.8333, 0.5, 0.382], ["C", 0.0, 0.8333, 0.382], ["C", 0.0, 0.3333, 0.382], ["H", 0.1667, 0.6667, 0.3576], ["H", 0.3333, 0.0, 0.3576], ["H", 0.1667, 0.1667, 0.3576], ["H", 0.3333, 0.5, 0.3576], ["H", 0.5, 0.8333, 0.3576], ["H", 0.5, 0.3333, 0.3576], ["H", 0.6667, 0.6667, 0.3576], ["H", 0.8333, 0.0, 0.3576], ["H", 0.6667, 0.1667, 0.3576], ["H", 0.8333, 0.5, 0.3576], ["H", 0.0, 0.8333, 0.3576], ["H", 0.0, 0.3333, 0.3576], ["Si", 0.9969, 0.5033, 0.9996], ["Si", 0.166, 0.8397, 0.0001], ["Si", 0.9996, 0.0035, 0.0002], ["Si", 0.1633, 0.336, 0.9998], ["Si", 0.3294, 0.6695, 0.9999], ["Si", 0.3394, 0.175, 0.9985], ["Si", 0.4965, 0.5051, 0.9993], ["Si", 0.6652, 0.835, 0.9999], ["Si", 0.5001, 0.0054, 0.999], ["Si", 0.6688, 0.3378, 0.9997], ["Si", 0.8299, 0.6687, 0.9988], ["Si", 0.8316, 0.1687, 0.9999], ["C", 0.1646, 0.6709, 0.0138], ["C", 0.3337, 0.0055, 0.0138], ["C", 0.1684, 0.1701, 0.0133], ["C", 0.3301, 0.503, 0.0142], ["C", 0.4984, 0.8358, 0.0135], ["C", 0.5014, 0.3396, 0.0135], ["C", 0.6641, 0.6691, 0.0141], ["C", 0.8321, 0.0018, 0.0139], ["C", 0.6664, 0.1694, 0.0142], ["C", 0.8329, 0.5043, 0.0143], ["C", 0.9981, 0.836, 0.0139], ["C", 0.9973, 0.3359, 0.0141], ["Si", 0.1662, 0.6674, 0.0574], ["Si", 0.3335, 0.0012, 0.0573], ["Si", 0.1674, 0.1672, 0.0572], ["Si", 0.3329, 0.5006, 0.0575], ["Si", 0.4997, 0.8336, 0.0572], ["Si", 0.5001, 0.3344, 0.0571], ["Si", 0.6661, 0.6668, 0.0574], ["Si", 0.833, 0.0001, 0.0575], ["Si", 0.6667, 0.1671, 0.0574], ["Si", 0.8332, 0.5008, 0.0574], ["Si", 0.9996, 0.8336, 0.0574], ["Si", 0.9993, 0.3338, 0.0574], ["C", 0.1667, 0.5, 0.0719], ["C", 0.3333, 0.8333, 0.0719], ["C", 0.1667, 1.0, 0.0719], ["C", 0.3333, 0.3333, 0.0719], ["C", 0.5, 0.6667, 0.0719], ["C", 0.5, 0.1667, 0.0719], ["C", 0.6667, 0.5, 0.0719], ["C", 0.8333, 0.8333, 0.0719], ["C", 0.6667, 1.0, 0.0719], ["C", 0.8333, 0.3333, 0.0719], ["C", 0.0, 0.6667, 0.0719], ["C", 0.0, 0.1667, 0.0719], ["Si", 0.1667, 0.5, 0.1152], ["Si", 0.3333, 0.8333, 0.1152], ["Si", 0.1667, 1.0, 0.1152], ["Si", 0.3333, 0.3333, 0.1152], ["Si", 0.5, 0.6667, 0.1152], ["Si", 0.5, 0.1667, 0.1152], ["Si", 0.6667, 0.5, 0.1152], ["Si", 0.8333, 0.8333, 0.1152], ["Si", 0.6667, 1.0, 0.1152], ["Si", 0.8333, 0.3333, 0.1152], ["Si", 0.0, 0.6667, 0.1152], ["Si", 0.0, 0.1667, 0.1152], ["C", 0.1667, 0.6667, 0.1296], ["C", 0.3333, 0.0, 0.1296], ["C", 0.1667, 0.1667, 0.1296], ["C", 0.3333, 0.5, 0.1296], ["C", 0.5, 0.8333, 0.1296], ["C", 0.5, 0.3333, 0.1296], ["C", 0.6667, 0.6667, 0.1296], ["C", 0.8333, 0.0, 0.1296], ["C", 0.6667, 0.1667, 0.1296], ["C", 0.8333, 0.5, 0.1296], ["C", 0.0, 0.8333, 0.1296], ["C", 0.0, 0.3333, 0.1296], ["Si", 0.1667, 0.6667, 0.1728], ["Si", 0.3333, 0.0, 0.1728], ["Si", 0.1667, 0.1667, 0.1728], ["Si", 0.3333, 0.5, 0.1728], ["Si", 0.5, 0.8333, 0.1728], ["Si", 0.5, 0.3333, 0.1728], ["Si", 0.6667, 0.6667, 0.1728], ["Si", 0.8333, 0.0, 0.1728], ["Si", 0.6667, 0.1667, 0.1728], ["Si", 0.8333, 0.5, 0.1728], ["Si", 0.0, 0.8333, 0.1728], ["Si", 0.0, 0.3333, 0.1728], ["C", 1.0, 0.5, 0.187], ["C", 0.1667, 0.8333, 0.187], ["C", 0.0, 0.0, 0.187], ["C", 0.1667, 0.3333, 0.187], ["C", 0.3333, 0.6667, 0.187], ["C", 0.3333, 0.1667, 0.187], ["C", 0.5, 0.5, 0.187], ["C", 0.6667, 0.8333, 0.187], ["C", 0.5, 1.0, 0.187], ["C", 0.6667, 0.3333, 0.187], ["C", 0.8333, 0.6667, 0.187], ["C", 0.8333, 0.1667, 0.187], ["Si", 1.0, 0.5, 0.2304], ["Si", 0.1667, 0.8333, 0.2304], ["Si", 0.0, 0.0, 0.2304], ["Si", 0.1667, 0.3333, 0.2304], ["Si", 0.3333, 0.6667, 0.2304], ["Si", 0.3333, 0.1667, 0.2304], ["Si", 0.5, 0.5, 0.2304], ["Si", 0.6667, 0.8333, 0.2304], ["Si", 0.5, 1.0, 0.2304], ["Si", 0.6667, 0.3333, 0.2304], ["Si", 0.8333, 0.6667, 0.2304], ["Si", 0.8333, 0.1667, 0.2304], ["C", 0.1667, 0.6667, 0.2448], ["C", 0.3333, 0.0, 0.2448], ["C", 0.1667, 0.1667, 0.2448], ["C", 0.3333, 0.5, 0.2448], ["C", 0.5, 0.8333, 0.2448], ["C", 0.5, 0.3333, 0.2448], ["C", 0.6667, 0.6667, 0.2448], ["C", 0.8333, 0.0, 0.2448], ["C", 0.6667, 0.1667, 0.2448], ["C", 0.8333, 0.5, 0.2448], ["C", 0.0, 0.8333, 0.2448], ["C", 0.0, 0.3333, 0.2448], ["H", 0.1667, 0.6667, 0.2693], ["H", 0.3333, 0.0, 0.2693], ["H", 0.1667, 0.1667, 0.2693], ["H", 0.3333, 0.5, 0.2693], ["H", 0.5, 0.8333, 0.2693], ["H", 0.5, 0.3333, 0.2693], ["H", 0.6667, 0.6667, 0.2693], ["H", 0.8333, 0.0, 0.2693], ["H", 0.6667, 0.1667, 0.2693], ["H", 0.8333, 0.5, 0.2693], ["H", 0.0, 0.8333, 0.2693], ["H", 0.0, 0.3333, 0.2693], ["O", 0.3374, 0.6676, 0.6659], ["O", 0.3305, 0.8071, 0.9063], ["O", 0.4917, 0.0145, 0.6641], ["O", 0.8554, 0.8658, 0.7171], ["O", 0.7594, 0.178, 0.8459], ["Sc", 0.3141, 0.0852, 0.7562], ["O", 0.4032, 0.9444, 0.8388], ["Sc", 0.4543, 0.4459, 0.7527], ["O", 0.2228, 0.0114, 0.8016], ["O", 0.0091, 0.7852, 0.8363], ["O", 0.6147, 0.5984, 0.7222], ["O", 0.1837, 0.3439, 0.6651], ["O", 0.0323, 0.1863, 0.7136], ["Zr", 0.4265, 0.7851, 0.8678], ["O", 0.3364, 0.1705, 0.6627], ["O", 0.4233, 0.0209, 0.7215], ["Sc", 0.6913, 0.3449, 0.8605], ["Sc", 0.4908, 0.1875, 0.6934], ["Sc", 0.5737, 0.2965, 0.9244], ["O", 0.6719, 0.3304, 0.7207], ["O", 0.6711, 0.8392, 0.6652], ["O", 0.2081, 0.7014, 0.7814], ["O", 0.0022, 0.0088, 0.9619], ["Sc", 0.9961, 0.9452, 0.8067], ["O", 0.9764, 0.7498, 0.7755], ["Sc", 0.9157, 0.3296, 0.9309], ["O", 0.4144, 0.2757, 0.78], ["Zr", 0.3068, 0.487, 0.932], ["Sc", 0.206, 0.8179, 0.8172], ["O", 0.1224, 0.4945, 0.9123], ["Sc", 0.0576, 0.5443, 0.8713], ["O", 0.661, 0.5275, 0.8435], ["O", 0.673, 0.3372, 0.6641], ["O", 0.4972, 0.0862, 0.7746], ["O", 0.1409, 0.0337, 0.8961], ["O", 0.4855, 0.515, 0.9616], ["Zr", 0.9612, 0.213, 0.7561], ["Sc", 0.5115, 0.6655, 0.6937], ["O", 0.1618, 0.9933, 0.7184], ["O", 0.5361, 0.8521, 0.781], ["O", 0.0086, 0.0748, 0.7737], ["Sc", 0.842, 0.0167, 0.6926], ["O", 0.6611, 0.5211, 0.7739], ["Sc", 0.496, 0.8531, 0.9357], ["Sc", 0.7963, 0.7212, 0.7535], ["O", 0.6449, 0.9612, 0.9038], ["O", 0.0295, 0.6941, 0.8979], ["O", 0.7604, 0.3222, 0.904], ["O", 0.7673, 0.1149, 0.7215], ["Sc", 0.246, 0.4574, 0.8213], ["O", 0.9881, 0.407, 0.7273], ["O", 0.7753, 0.1638, 0.7817], ["Sc", 0.199, 0.1872, 0.6948], ["Sc", 0.7879, 0.0342, 0.8685], ["Sc", 0.4817, 0.4582, 0.8711], ["O", 0.8935, 0.4843, 0.8425], ["O", 0.4997, 0.0051, 0.962], ["Sc", 0.1758, 0.0249, 0.9395], ["O", 0.3336, 0.5204, 0.7229], ["O", 0.836, 0.1638, 0.962], ["O", 0.4038, 0.5599, 0.7843], ["Sc", 0.9086, 0.3319, 0.8159], ["O", 0.6136, 0.484, 0.9082], ["O", 0.9968, 0.506, 0.962], ["O", 0.0085, 0.0007, 0.6649], ["O", 0.3213, 0.6714, 0.9615], ["O", 0.9426, 0.1677, 0.9032], ["O", 0.4953, 0.8172, 0.7195], ["O", 0.1968, 0.6829, 0.7203], ["O", 0.4775, 0.66, 0.9088], ["Sc", 0.3552, 0.6849, 0.7559], ["O", 0.0717, 0.3668, 0.8502], ["Sc", 0.0226, 0.6029, 0.7546], ["O", 0.5299, 0.5147, 0.6647], ["O", 0.9947, 0.4768, 0.666], ["Sc", 0.8278, 0.605, 0.8134], ["Sc", 0.6732, 0.6611, 0.9323], ["O", 0.8339, 0.1684, 0.6632], ["Sc", 0.578, 0.7225, 0.8105], ["O", 0.0812, 0.3697, 0.7878], ["Sc", 0.3898, 0.191, 0.8252], ["Sc", 0.9822, 0.8446, 0.8796], ["Sc", 0.343, 0.8463, 0.6938], ["Sc", 0.1414, 0.684, 0.9333], ["O", 0.779, 0.7857, 0.7986], ["O", 0.1624, 0.3423, 0.9626], ["O", 0.4814, 0.2572, 0.8723], ["Sc", 0.8284, 0.3066, 0.6964], ["O", 0.2923, 0.3534, 0.8999], ["O", 0.6193, 0.887, 0.8413], ["O", 0.6743, 0.3357, 0.9629], ["O", 0.8224, 0.8372, 0.9059], ["O", 0.2898, 0.3044, 0.8384], ["Zr", 0.0065, 0.8295, 0.6962], ["Sc", 0.1602, 0.4922, 0.6974], ["Sc", 0.588, 0.0041, 0.7471], ["O", 0.6661, 0.8378, 0.9613], ["O", 0.8431, 0.6737, 0.6633], ["Sc", 0.5939, 0.0469, 0.8146], ["O", 0.6066, 0.2586, 0.8183], ["O", 0.3496, 0.18, 0.9601], ["Sc", 0.6481, 0.3211, 0.7736], ["O", 0.3807, 0.2646, 0.7211], ["O", 0.1675, 0.8325, 0.6647], ["O", 0.1642, 0.8486, 0.9619], ["O", 0.2271, 0.6674, 0.8457], ["O", 0.9646, 0.0232, 0.849], ["Sc", 0.122, 0.21, 0.8736], ["O", 0.8652, 0.4576, 0.7842], ["Sc", 0.8385, 0.002, 0.9336], ["O", 0.4335, 0.6075, 0.8465], ["O", 0.8179, 0.6701, 0.9621], ["O", 0.8963, 0.6381, 0.7201], ["Sc", 0.7053, 0.5177, 0.6943]]}, "structure_after_r2scan": {"lattice_angstrom": [[9.228, 5.328, 0.0], [-9.228, 5.328, 0.0], [0.0, 0.0, 43.72]], "sites_fractional": [["Si", 0.9989, 0.4938, 0.6285], ["Si", 0.1676, 0.8311, 0.627], ["Si", 0.0024, 0.9985, 0.6265], ["Si", 0.1698, 0.3333, 0.6278], ["Si", 0.3344, 0.6642, 0.6274], ["Si", 0.3339, 0.1646, 0.6253], ["Si", 0.5056, 0.4996, 0.6274], ["Si", 0.6668, 0.8319, 0.6274], ["Si", 0.4998, 0.0009, 0.6269], ["Si", 0.6684, 0.332, 0.626], ["Si", 0.8347, 0.666, 0.6258], ["Si", 0.8351, 0.1657, 0.626], ["C", 0.1663, 0.6628, 0.6138], ["C", 0.3328, 0.9975, 0.6119], ["C", 0.1672, 0.1661, 0.6126], ["C", 0.337, 0.4995, 0.6134], ["C", 0.5001, 0.8327, 0.6133], ["C", 0.5018, 0.3323, 0.6123], ["C", 0.6685, 0.6669, 0.6123], ["C", 0.8345, 0.9979, 0.6129], ["C", 0.6678, 0.1656, 0.6123], ["C", 0.8353, 0.4987, 0.6128], ["C", 0.0021, 0.8325, 0.6124], ["C", 0.0026, 0.332, 0.6126], ["Si", 0.1663, 0.6656, 0.5698], ["Si", 0.333, 0.9992, 0.5691], ["Si", 0.1663, 0.1666, 0.5693], ["Si", 0.3341, 0.5, 0.5697], ["Si", 0.4998, 0.8331, 0.5697], ["Si", 0.5004, 0.3335, 0.5692], ["Si", 0.6667, 0.6668, 0.5693], ["Si", 0.8335, 0.9993, 0.5694], ["Si", 0.6666, 0.1664, 0.5692], ["Si", 0.8339, 0.4996, 0.5694], ["Si", 0.0005, 0.8334, 0.5692], ["Si", 0.0007, 0.3334, 0.5695], ["C", 0.1667, 0.5, 0.5549], ["C", 0.3333, 0.8333, 0.5549], ["C", 0.1667, 1.0, 0.5549], ["C", 0.3333, 0.3333, 0.5549], ["C", 0.5, 0.6667, 0.5549], ["C", 0.5, 0.1667, 0.5549], ["C", 0.6667, 0.5, 0.5549], ["C", 0.8333, 0.8333, 0.5549], ["C", 0.6667, 1.0, 0.5549], ["C", 0.8333, 0.3333, 0.5549], ["C", 0.0, 0.6667, 0.5549], ["C", 0.0, 0.1667, 0.5549], ["Si", 0.1667, 0.5, 0.5116], ["Si", 0.3333, 0.8333, 0.5116], ["Si", 0.1667, 1.0, 0.5116], ["Si", 0.3333, 0.3333, 0.5116], ["Si", 0.5, 0.6667, 0.5116], ["Si", 0.5, 0.1667, 0.5116], ["Si", 0.6667, 0.5, 0.5116], ["Si", 0.8333, 0.8333, 0.5116], ["Si", 0.6667, 1.0, 0.5116], ["Si", 0.8333, 0.3333, 0.5116], ["Si", 0.0, 0.6667, 0.5116], ["Si", 0.0, 0.1667, 0.5116], ["C", 0.1667, 0.6667, 0.4972], ["C", 0.3333, 0.0, 0.4972], ["C", 0.1667, 0.1667, 0.4972], ["C", 0.3333, 0.5, 0.4972], ["C", 0.5, 0.8333, 0.4972], ["C", 0.5, 0.3333, 0.4972], ["C", 0.6667, 0.6667, 0.4972], ["C", 0.8333, 0.0, 0.4972], ["C", 0.6667, 0.1667, 0.4972], ["C", 0.8333, 0.5, 0.4972], ["C", 0.0, 0.8333, 0.4972], ["C", 0.0, 0.3333, 0.4972], ["Si", 0.1667, 0.6667, 0.454], ["Si", 0.3333, 0.0, 0.454], ["Si", 0.1667, 0.1667, 0.454], ["Si", 0.3333, 0.5, 0.454], ["Si", 0.5, 0.8333, 0.454], ["Si", 0.5, 0.3333, 0.454], ["Si", 0.6667, 0.6667, 0.454], ["Si", 0.8333, 0.0, 0.454], ["Si", 0.6667, 0.1667, 0.454], ["Si", 0.8333, 0.5, 0.454], ["Si", 0.0, 0.8333, 0.454], ["Si", 0.0, 0.3333, 0.454], ["C", 1.0, 0.5, 0.4398], ["C", 0.1667, 0.8333, 0.4398], ["C", 0.0, 0.0, 0.4398], ["C", 0.1667, 0.3333, 0.4398], ["C", 0.3333, 0.6667, 0.4398], ["C", 0.3333, 0.1667, 0.4398], ["C", 0.5, 0.5, 0.4398], ["C", 0.6667, 0.8333, 0.4398], ["C", 0.5, 1.0, 0.4398], ["C", 0.6667, 0.3333, 0.4398], ["C", 0.8333, 0.6667, 0.4398], ["C", 0.8333, 0.1667, 0.4398], ["Si", 1.0, 0.5, 0.3965], ["Si", 0.1667, 0.8333, 0.3965], ["Si", 0.0, 0.0, 0.3965], ["Si", 0.1667, 0.3333, 0.3965], ["Si", 0.3333, 0.6667, 0.3965], ["Si", 0.3333, 0.1667, 0.3965], ["Si", 0.5, 0.5, 0.3965], ["Si", 0.6667, 0.8333, 0.3965], ["Si", 0.5, 1.0, 0.3965], ["Si", 0.6667, 0.3333, 0.3965], ["Si", 0.8333, 0.6667, 0.3965], ["Si", 0.8333, 0.1667, 0.3965], ["C", 0.1667, 0.6667, 0.382], ["C", 0.3333, 0.0, 0.382], ["C", 0.1667, 0.1667, 0.382], ["C", 0.3333, 0.5, 0.382], ["C", 0.5, 0.8333, 0.382], ["C", 0.5, 0.3333, 0.382], ["C", 0.6667, 0.6667, 0.382], ["C", 0.8333, 0.0, 0.382], ["C", 0.6667, 0.1667, 0.382], ["C", 0.8333, 0.5, 0.382], ["C", 0.0, 0.8333, 0.382], ["C", 0.0, 0.3333, 0.382], ["H", 0.1667, 0.6667, 0.3576], ["H", 0.3333, 0.0, 0.3576], ["H", 0.1667, 0.1667, 0.3576], ["H", 0.3333, 0.5, 0.3576], ["H", 0.5, 0.8333, 0.3576], ["H", 0.5, 0.3333, 0.3576], ["H", 0.6667, 0.6667, 0.3576], ["H", 0.8333, 0.0, 0.3576], ["H", 0.6667, 0.1667, 0.3576], ["H", 0.8333, 0.5, 0.3576], ["H", 0.0, 0.8333, 0.3576], ["H", 0.0, 0.3333, 0.3576], ["Si", 0.9961, 0.5001, 0.9998], ["Si", 0.1653, 0.836, 0.0004], ["Si", 0.9994, 0.0007, 0.0005], ["Si", 0.1622, 0.333, 0.0004], ["Si", 0.329, 0.6661, 0.0002], ["Si", 0.3373, 0.1716, 0.9991], ["Si", 0.496, 0.5022, 1.0], ["Si", 0.6649, 0.8323, 0.0003], ["Si", 0.4995, 0.0041, 0.9996], ["Si", 0.668, 0.3352, 0.9998], ["Si", 0.8299, 0.666, 0.9994], ["Si", 0.831, 0.1659, 0.9999], ["C", 0.1641, 0.668, 0.0139], ["C", 0.3326, 0.0027, 0.0141], ["C", 0.1672, 0.1678, 0.0137], ["C", 0.3294, 0.5002, 0.0146], ["C", 0.4981, 0.8339, 0.0136], ["C", 0.5005, 0.3368, 0.0137], ["C", 0.6639, 0.6668, 0.0144], ["C", 0.832, 0.9995, 0.014], ["C", 0.6662, 0.1674, 0.0144], ["C", 0.8326, 0.5018, 0.0145], ["C", 0.998, 0.8337, 0.0141], ["C", 0.9966, 0.3332, 0.0143], ["Si", 0.166, 0.6668, 0.0574], ["Si", 0.3333, 0.0007, 0.0573], ["Si", 0.1671, 0.1668, 0.0573], ["Si", 0.3326, 0.5, 0.0576], ["Si", 0.4996, 0.8332, 0.0572], ["Si", 0.5, 0.3339, 0.0572], ["Si", 0.6661, 0.6664, 0.0575], ["Si", 0.833, 0.9997, 0.0575], ["Si", 0.6668, 0.1668, 0.0574], ["Si", 0.8332, 0.5003, 0.0574], ["Si", 0.9995, 0.8332, 0.0574], ["Si", 0.999, 0.3332, 0.0575], ["C", 0.1667, 0.5, 0.0719], ["C", 0.3333, 0.8333, 0.0719], ["C", 0.1667, 1.0, 0.0719], ["C", 0.3333, 0.3333, 0.0719], ["C", 0.5, 0.6667, 0.0719], ["C", 0.5, 0.1667, 0.0719], ["C", 0.6667, 0.5, 0.0719], ["C", 0.8333, 0.8333, 0.0719], ["C", 0.6667, 1.0, 0.0719], ["C", 0.8333, 0.3333, 0.0719], ["C", 0.0, 0.6667, 0.0719], ["C", 0.0, 0.1667, 0.0719], ["Si", 0.1667, 0.5, 0.1152], ["Si", 0.3333, 0.8333, 0.1152], ["Si", 0.1667, 1.0, 0.1152], ["Si", 0.3333, 0.3333, 0.1152], ["Si", 0.5, 0.6667, 0.1152], ["Si", 0.5, 0.1667, 0.1152], ["Si", 0.6667, 0.5, 0.1152], ["Si", 0.8333, 0.8333, 0.1152], ["Si", 0.6667, 1.0, 0.1152], ["Si", 0.8333, 0.3333, 0.1152], ["Si", 0.0, 0.6667, 0.1152], ["Si", 0.0, 0.1667, 0.1152], ["C", 0.1667, 0.6667, 0.1296], ["C", 0.3333, 0.0, 0.1296], ["C", 0.1667, 0.1667, 0.1296], ["C", 0.3333, 0.5, 0.1296], ["C", 0.5, 0.8333, 0.1296], ["C", 0.5, 0.3333, 0.1296], ["C", 0.6667, 0.6667, 0.1296], ["C", 0.8333, 0.0, 0.1296], ["C", 0.6667, 0.1667, 0.1296], ["C", 0.8333, 0.5, 0.1296], ["C", 0.0, 0.8333, 0.1296], ["C", 0.0, 0.3333, 0.1296], ["Si", 0.1667, 0.6667, 0.1728], ["Si", 0.3333, 0.0, 0.1728], ["Si", 0.1667, 0.1667, 0.1728], ["Si", 0.3333, 0.5, 0.1728], ["Si", 0.5, 0.8333, 0.1728], ["Si", 0.5, 0.3333, 0.1728], ["Si", 0.6667, 0.6667, 0.1728], ["Si", 0.8333, 0.0, 0.1728], ["Si", 0.6667, 0.1667, 0.1728], ["Si", 0.8333, 0.5, 0.1728], ["Si", 0.0, 0.8333, 0.1728], ["Si", 0.0, 0.3333, 0.1728], ["C", 1.0, 0.5, 0.187], ["C", 0.1667, 0.8333, 0.187], ["C", 0.0, 0.0, 0.187], ["C", 0.1667, 0.3333, 0.187], ["C", 0.3333, 0.6667, 0.187], ["C", 0.3333, 0.1667, 0.187], ["C", 0.5, 0.5, 0.187], ["C", 0.6667, 0.8333, 0.187], ["C", 0.5, 1.0, 0.187], ["C", 0.6667, 0.3333, 0.187], ["C", 0.8333, 0.6667, 0.187], ["C", 0.8333, 0.1667, 0.187], ["Si", 1.0, 0.5, 0.2304], ["Si", 0.1667, 0.8333, 0.2304], ["Si", 0.0, 0.0, 0.2304], ["Si", 0.1667, 0.3333, 0.2304], ["Si", 0.3333, 0.6667, 0.2304], ["Si", 0.3333, 0.1667, 0.2304], ["Si", 0.5, 0.5, 0.2304], ["Si", 0.6667, 0.8333, 0.2304], ["Si", 0.5, 1.0, 0.2304], ["Si", 0.6667, 0.3333, 0.2304], ["Si", 0.8333, 0.6667, 0.2304], ["Si", 0.8333, 0.1667, 0.2304], ["C", 0.1667, 0.6667, 0.2448], ["C", 0.3333, 0.0, 0.2448], ["C", 0.1667, 0.1667, 0.2448], ["C", 0.3333, 0.5, 0.2448], ["C", 0.5, 0.8333, 0.2448], ["C", 0.5, 0.3333, 0.2448], ["C", 0.6667, 0.6667, 0.2448], ["C", 0.8333, 0.0, 0.2448], ["C", 0.6667, 0.1667, 0.2448], ["C", 0.8333, 0.5, 0.2448], ["C", 0.0, 0.8333, 0.2448], ["C", 0.0, 0.3333, 0.2448], ["H", 0.1667, 0.6667, 0.2693], ["H", 0.3333, 0.0, 0.2693], ["H", 0.1667, 0.1667, 0.2693], ["H", 0.3333, 0.5, 0.2693], ["H", 0.5, 0.8333, 0.2693], ["H", 0.5, 0.3333, 0.2693], ["H", 0.6667, 0.6667, 0.2693], ["H", 0.8333, 0.0, 0.2693], ["H", 0.6667, 0.1667, 0.2693], ["H", 0.8333, 0.5, 0.2693], ["H", 0.0, 0.8333, 0.2693], ["H", 0.0, 0.3333, 0.2693], ["O", 0.3347, 0.6615, 0.6659], ["O", 0.3327, 0.8018, 0.9079], ["O", 0.4897, 0.0079, 0.6642], ["O", 0.8461, 0.8513, 0.7157], ["O", 0.7619, 0.1633, 0.8449], ["Sc", 0.3088, 0.075, 0.7545], ["O", 0.3923, 0.9681, 0.8335], ["Sc", 0.4521, 0.432, 0.7522], ["O", 0.2029, 0.9934, 0.7975], ["O", 0.005, 0.7702, 0.8362], ["O", 0.6105, 0.5896, 0.7226], ["O", 0.1781, 0.3371, 0.6653], ["O", 0.027, 0.1698, 0.7142], ["Zr", 0.4294, 0.7541, 0.8726], ["O", 0.334, 0.1647, 0.6626], ["O", 0.4175, 0.0105, 0.7208], ["Sc", 0.6955, 0.3247, 0.8601], ["Sc", 0.4875, 0.178, 0.6926], ["Sc", 0.5799, 0.2877, 0.9237], ["O", 0.6674, 0.3194, 0.7207], ["O", 0.6651, 0.8316, 0.6651], ["O", 0.1975, 0.6778, 0.782], ["O", 0.0032, 0.0037, 0.9621], ["Sc", 0.9829, 0.9231, 0.8068], ["O", 0.9657, 0.7322, 0.7761], ["Sc", 0.9234, 0.3248, 0.9311], ["O", 0.4016, 0.2622, 0.78], ["Zr", 0.3067, 0.4739, 0.9328], ["Sc", 0.2021, 0.8079, 0.8164], ["O", 0.1276, 0.4888, 0.912], ["Sc", 0.0638, 0.5382, 0.8706], ["O", 0.6635, 0.5023, 0.8459], ["O", 0.6702, 0.3319, 0.6642], ["O", 0.4882, 0.0761, 0.7742], ["O", 0.1347, 0.0199, 0.8965], ["O", 0.4846, 0.5131, 0.9625], ["Zr", 0.9456, 0.1864, 0.7552], ["Sc", 0.5072, 0.6561, 0.6936], ["O", 0.1541, 0.9833, 0.7186], ["O", 0.5277, 0.8417, 0.7816], ["O", 0.9436, 0.017, 0.7723], ["Sc", 0.8352, 0.0047, 0.6916], ["O", 0.6605, 0.5041, 0.7732], ["Sc", 0.495, 0.8512, 0.9377], ["Sc", 0.7916, 0.7138, 0.7541], ["O", 0.6428, 0.9476, 0.9045], ["O", 0.029, 0.6837, 0.8982], ["O", 0.7711, 0.3196, 0.9043], ["O", 0.76, 0.1022, 0.7208], ["Sc", 0.25, 0.4181, 0.8195], ["O", 0.9839, 0.3951, 0.7271], ["O", 0.7627, 0.1562, 0.7805], ["Sc", 0.1945, 0.1788, 0.6939], ["Sc", 0.7828, 0.0169, 0.8688], ["Sc", 0.4811, 0.4295, 0.8715], ["O", 0.8985, 0.4694, 0.8422], ["O", 0.4993, 0.0054, 0.9625], ["Sc", 0.1757, 0.017, 0.9398], ["O", 0.3285, 0.5095, 0.7227], ["O", 0.8363, 0.1584, 0.9621], ["O", 0.401, 0.5462, 0.784], ["Sc", 0.9139, 0.318, 0.8155], ["O", 0.6042, 0.4743, 0.9103], ["O", 0.9982, 0.5004, 0.9622], ["O", 0.0061, 0.9954, 0.6649], ["O", 0.322, 0.6651, 0.9619], ["O", 0.9406, 0.1566, 0.9029], ["O", 0.4887, 0.8059, 0.72], ["O", 0.1928, 0.6742, 0.7204], ["O", 0.4731, 0.6518, 0.909], ["Sc", 0.3475, 0.6701, 0.7556], ["O", 0.0836, 0.3614, 0.8491], ["Sc", 0.0158, 0.5904, 0.7539], ["O", 0.5266, 0.5082, 0.6649], ["O", 0.9916, 0.4733, 0.6662], ["Sc", 0.821, 0.5848, 0.8136], ["Sc", 0.6739, 0.654, 0.9334], ["O", 0.8328, 0.1627, 0.6633], ["Sc", 0.565, 0.7098, 0.8109], ["O", 0.0779, 0.3297, 0.7877], ["Sc", 0.3844, 0.1579, 0.8224], ["Sc", 0.9784, 0.83, 0.8796], ["Sc", 0.339, 0.837, 0.6931], ["Sc", 0.142, 0.6765, 0.9335], ["O", 0.7632, 0.7554, 0.8017], ["O", 0.1588, 0.3365, 0.963], ["O", 0.4935, 0.2411, 0.8771], ["Sc", 0.8251, 0.2986, 0.6961], ["O", 0.2887, 0.3382, 0.9009], ["O", 0.601, 0.8705, 0.8427], ["O", 0.6733, 0.3324, 0.9632], ["O", 0.82, 0.8278, 0.9061], ["O", 0.2885, 0.2717, 0.8403], ["Zr", 0.0007, 0.8199, 0.6957], ["Sc", 0.1555, 0.4848, 0.697], ["Sc", 0.5793, 0.9929, 0.7466], ["O", 0.6654, 0.8327, 0.9617], ["O", 0.8394, 0.6675, 0.6633], ["Sc", 0.5867, 0.0346, 0.814], ["O", 0.6063, 0.2484, 0.8177], ["O", 0.3426, 0.1736, 0.961], ["Sc", 0.6527, 0.3077, 0.7727], ["O", 0.376, 0.2539, 0.7205], ["O", 0.1658, 0.8279, 0.6649], ["O", 0.1639, 0.8421, 0.9622], ["O", 0.2397, 0.6806, 0.8489], ["O", 0.9577, 0.0056, 0.8493], ["Sc", 0.12, 0.1927, 0.8744], ["O", 0.8683, 0.4437, 0.7844], ["Sc", 0.8381, 0.994, 0.9341], ["O", 0.4276, 0.5788, 0.8467], ["O", 0.8195, 0.6666, 0.9626], ["O", 0.8914, 0.6287, 0.7201], ["Sc", 0.7019, 0.5112, 0.6941]]}, "definitions": "The barrier for holes is the channel's valence edge less the insulator's, and that for electrons is the insulator's conduction edge less the channel's. By our own rule, the glass's valence edge passes over one filled level for every 20 anions, which in oxides usually puts it 0.2 to 0.7 eV under the highest, and with nitrogen can put it further. Its conduction edge passes over up to as many empty levels that are spread over fewer than ten atoms.", "run_times": ["r²SCAN and HSE06 on the channel's crystal (8 atoms): 8 s on 16 vCPUs (Intel Xeon).", "melt, quench and vibrations of the glass with PET-MAD, 6 runs (102 atoms): 2,577 to 2,705 s each on 4 vCPUs (AMD EPYC).", "r²SCAN relaxation of the glass in the DFT code, 6 runs (102 atoms): 102 to 229 s each on 16 vCPUs (AMD EPYC, Intel Xeon).", "levels of the glass in the DFT code, once with HSE06 and twice with dielectric-dependent PBE0, 6 runs (102 atoms): 208 to 728 s each on 16 vCPUs (AMD EPYC, Intel Xeon).", "melt and quench of the insulator on the channel with PET-MAD, 10 runs (282 atoms): 1,263 to 1,778 s each on 16 vCPUs (AMD EPYC).", "r²SCAN relaxation of the stack in the DFT code, 10 runs (378 atoms): 177 to 737 s each on 16 vCPUs (AMD EPYC, Intel Xeon)."]}